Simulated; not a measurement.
{"formula": "YMn3(BO3)4", "space_group": "R3", "property": "lattice thermal conductivity", "of": {"temperature_K": 600}, "method": {"name": "the phonons' Boltzmann equation with three-phonon, four-phonon and isotope scattering but none by spins, and wave-like tunnelling between branches, on forces from r²SCAN+U", "program": "The DFT code, phono3py 4.13 and FourPhonon 1.3, with our own scripts for the force constants", "known_error": "In our test of r²SCAN near 300 K on 7 crystals with such strongly damped phonons, it was typically a factor of 1.4 from the measured value, and mostly too low. None of those was a metal or a magnet, or held hydrogen."}, "notes": ["The crystal is taken as perfectly ordered, and any mixing of its elements on one kind of site, as in a solid solution, would usually lower the conductivity, and greatly if their masses differ widely.", "The conductivity is a mean over directions, for the perfect lattice as it is at 0 K, whether or not that survives to this temperature.", "The force constants were fitted to the forces in 92 randomly displaced supercells, with Born charges found by perturbation theory with PBEsol+U, on the crystal as relaxed in that, with a U of 3.9 eV on Mn.", "The forces are those of the ferromagnetic state that was calculated, at 0 K. Heat that the spins carry is left out, and so is their scattering of phonons. That scattering would lower the lattice's part, above all where the spins are disordered. In our test at 300 K, MnF₂, MnO and MnTe, and NiO and Fe₂O₃ with a U, came out at 0.7 to 1.4 times their measured conductivities, but Cr₂O₃ at 3.4 times.", "The strongest bonds set the cubic forces' share, which says little of a loosely held atom.", "The carriers' medians are weighted by the heat that each mode carries, and that of the free path needn't be the product of the other two. These medians follow whichever modes still carry the heat, so more scattering can raise them.", "Branches are counted from the lowest at each wavevector.", "The phonons' mesh has 375 wavevectors, and a listed mode's share of the heat is that of all its equivalent wavevectors together. The modes nearest Γ also stand for the longer waves that the mesh misses, so their shares, and those of the lowest frequencies, depend on the mesh.", "Tunnelling between branches is in the conductivity, and is left out of the shares of the heat and of the medians.", "The heat capacity and the diffusivity too are the vibrations' alone.", "Wavevectors q are in the reciprocal axes of the conventional cell.", "The remaining notes are on the crystal's structure and ground state.", "In our tests on oxides, the gap in r²SCAN with a U missed measured ones by 0.5 eV on average, and was about as often too wide as too narrow.", "r²SCAN+U can choose the wrong magnetic order, or give one to a crystal that really has none.", "With a U, an order of the d orbitals can distort a crystal far more than it really does."], "caution": "Some of these results are doubtful; see the notes after them.", "structure": {"cell": {"a": 9.433, "c": 7.718}, "sites": [["Y", "3a", 0, 0, 0], ["Mn", "9b", 0.0015, 0.552, 0.0212], ["B", "3a", 0, 0, 0.521], ["B", "9b", 0.1184, 0.337, 0.8593], ["O", "9b", 0.0177, 0.1956, 0.1882], ["O", "9b", 0.0223, 0.602, 0.5684], ["O", "9b", 0.1402, 0.4508, 0.4869], ["O", "9b", 0.1465, 0.1452, 0.5224]], "relaxed_in": "r²SCAN+U (U = 1.7 eV on Mn)", "starting_structure": "a guess, made by putting other elements into a known structure and scaling its cell"}, "values": {"conductivity_W_per_m_K": 2.4, "conductivity_by_axis_W_per_m_K": {"a": 2.5, "b": 2.5, "c": 2.4}, "isotopically_pure_conductivity_W_per_m_K": 2.4, "conductivity_in_100_nm_grains_W_per_m_K": 2.2, "conductivity_by_axis_within_one_100_nm_grain_W_per_m_K": {"a": 2.3, "b": 2.3, "c": 2.1}, "frequency_below_which_heat_is_carried_in_100_nm_grains_cm-1": {"50%": 83, "90%": 278}, "percent_of_heat_by_the_lowest_three_branches_in_100_nm_grains": 64, "lattice_thermal_diffusivity_mm2_per_s": 0.69, "isochoric_heat_capacity_MJ_per_m3_K": 3.54, "heat_carriers": {"median_free_path_nm": 8.4, "median_speed_km_per_s": 3.4, "median_lifetime_ps": 2.3, "percent_of_heat_capacity_that_carries_half_the_heat": 0.62}, "frequency_below_which_heat_is_carried_cm-1": {"50%": 81, "90%": 264}, "percent_of_heat_by_frequency_cm-1": {"0 to 50": 24, "50 to 100": 40, "100 to 150": 14, "150 to 200": 6, "200 to 250": 6, "250 to 300": 4, "300 to 350": 1, "350 to 400": 1, "over 400": 5}, "percent_of_heat_by_branch": {"1": 23, "2": 24, "3": 20, "4": 5, "5": 3, "6": 3, "7 to 60": 21}, "modes_that_carry_the_most_heat": [{"branch": 3, "at": "q = (1/5, 0, 0)", "equivalent_wavevectors": 6, "frequency_cm-1": 66, "speed_km_per_s": 7.4, "lifetime_ps": 3.2, "percent_of_heat": 6.5}, {"branch": 3, "at": "q = (0, 0, 1/5)", "equivalent_wavevectors": 2, "frequency_cm-1": 58, "speed_km_per_s": 6.6, "lifetime_ps": 7.2, "percent_of_heat": 4.8}, {"branch": 1, "at": "q = (1/5, 0, 1/5)", "equivalent_wavevectors": 6, "frequency_cm-1": 43, "speed_km_per_s": 3.6, "lifetime_ps": 9.8, "percent_of_heat": 4.6}, {"branch": 3, "at": "q = (0, 1/5, 1/5)", "equivalent_wavevectors": 6, "frequency_cm-1": 84, "speed_km_per_s": 6.4, "lifetime_ps": 2.9, "percent_of_heat": 4.2}, {"branch": 2, "at": "q = (1/5, 0, 1/5)", "equivalent_wavevectors": 6, "frequency_cm-1": 45, "speed_km_per_s": 3.6, "lifetime_ps": 9.0, "percent_of_heat": 4.1}, {"branch": 2, "at": "q = (1/5, 0, 0)", "equivalent_wavevectors": 6, "frequency_cm-1": 35, "speed_km_per_s": 4.2, "lifetime_ps": 5.9, "percent_of_heat": 4.0}, {"branch": 1, "at": "q = (1/5, 0, 0)", "equivalent_wavevectors": 6, "frequency_cm-1": 29, "speed_km_per_s": 3.5, "lifetime_ps": 7.4, "percent_of_heat": 3.4}, {"branch": 1, "at": "q = (0, 1/5, 1/5)", "equivalent_wavevectors": 6, "frequency_cm-1": 44, "speed_km_per_s": 3.6, "lifetime_ps": 5.0, "percent_of_heat": 2.3}], "heat_capacity_weighted_anharmonic_linewidth_percent_of_frequency": 4.1, "cubic_forces_at_classical_thermal_displacements_percent_of_harmonic": 19, "four_phonon_percent_of_heat_carrying_phonons_scattering": 10, "tunnelling_percent_of_conductivity": 38}, "ground_state": {"method": "r²SCAN+U", "program": "dft", "energy_above_hull_meV_per_atom": 28, "magnetic_order": "ferromagnetic"}, "notes_on_the_results": {"notes": ["The conductivity would be 7% higher without four-phonon scattering, and unchanged in the relaxation-time approximation.", "Our own correction for the longest sound waves, which phono3py's mesh samples poorly, gives 10% of the conductivity.", "The grains' walls are taken to scatter every phonon. The conductivity in grains includes 0.93 W/(m K) of tunnelling, which was calculated again with the walls' scattering added to the modes' widths. The values by axis within one grain include tunnelling.", "Tunnelling isn't calculated again for the mean values without four-phonon scattering and with one isotope of each element, but is held at 0.93 W/(m K).", "By the fitted force constants, the lowest optical mode at Γ is 107 cm⁻¹, moving the atoms mostly perpendicular to c, with 43% of its kinetic energy on Y, 32% on O and 23% on Mn; and the lowest mode of the waves that double the cell, at q = (1/2, 0, 1/2), is 87 cm⁻¹, with 40% of its kinetic energy on Y, 28% on O and 27% on Mn. A mode can be low because its atoms are heavy, so these shares needn't show which atom is held most loosely.", "At 600 K its phonons are strongly damped. Heat then also shifts their frequencies, which is left out, and can change the value by a third or more.", "A separate calculation of its harmonic spectrum, by frozen waves, found no imaginary mode at its own wavevectors.", "The remaining notes are on the crystal's structure and ground state.", "The crystal's relaxation began in space group R32 with 20 atoms in the primitive cell, and didn't keep that symmetry."]}, "run_times": {"this_property": ["Drawing of randomly displaced supercells: 2 s on 4 vCPUs (AMD EPYC).", "r²SCAN+U single point, 96 runs (spin-polarised): from 17 s (60 atoms, 9 k-points) to 72 s (100 atoms, 9 k-points) on 16 vCPUs (AMD EPYC), summing to 56 min.", "PBEsol+U single point, 4 runs (20 atoms, spin-polarised): from 7 s (3×3×3 k-mesh, light settings) to 16 s (54 k-points) on 4 vCPUs, summing to 48 s.", "PBEsol+U single point (20 atoms, 6×6×6 k-mesh, spin-polarised): 16 s on 16 vCPUs (AMD EPYC).", "PBEsol+U search for the lowest filling of the orbitals, 2 runs (20 atoms, 3×3×3 k-mesh, spin-polarised, light settings): 7 to 9 s each on 4 vCPUs.", "PBEsol+U relaxation (20 atoms, 100 k-points, spin-polarised, 6 steps): 18 s on 16 vCPUs (AMD EPYC).", "PBEsol+U single point with band energies, 3 runs (20 atoms, 6×6×6 k-mesh, spin-polarised): from 18 s (bands at 30 k-points) to 34 s (bands at 137 k-points) on 16 vCPUs (AMD EPYC), summing to 72 s.", "PBEsol+U DFPT permittivity and Born charges with their ground state (20 atoms, 5×5×5 k-mesh, further k-points of its own for the field's response, spin-polarised): 58 s on 16 vCPUs (AMD EPYC).", "phono3py and FourPhonon, phonon Boltzmann transport with three-phonon scattering and randomly sampled four-phonon processes, after a fit of force constants to given forces (20 atoms, 375 three-phonon q-points): 4.7 min on 16 vCPUs (AMD EPYC).", "Together these used 17 vCPU-hours."]}}